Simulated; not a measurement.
{"formula": "ZrTiMn", "space_group": "Imma", "property": "electric field gradients and quadrupole couplings", "method": {"name": "r²SCAN", "program": "dft", "known_error": "In our tests on 74 crystals, none a known magnet or with a U, 83 quadrupole couplings lay typically 10% from the measured ones, but small ones can be far off, and in four salts with nearly degenerate d orbitals Fe's Mössbauer splittings were mostly 1.6 to 3 times too large."}, "notes": ["The gradients are for atoms at rest. Vzz is the tensor's principal value of largest size. A coupling is the size of eQVzz/h, for the isotope's tabulated quadrupole moment Q (Stone, IAEA, INDC(NDS)-0833, 2021).", "The gradients are those of the magnetic state, whose order, uneven filling of the orbitals or slight distortion can give a site a gradient or an asymmetry that the structure's symmetry forbids. Where it makes a site's atoms differ, the largest is given. An NQR line leaves out the hyperfine field of that order, which would split it.", "The remaining notes are on the crystal's structure and ground state.", "r²SCAN can give a metal moments that are too large, or that the real one lacks, and can choose the wrong order.", "r²SCAN's large moments on Mn made several metals' volumes over 5% too large in our tests."], "caution": "Some of these results are doubtful; see the notes after them.", "structure": {"cell": {"a": 5.392, "b": 5.388, "c": 7.537}, "sites": [["Zr", "4e", 0, 0.25, 0.6216], ["Ti", "4a", 0, 0, 0], ["Mn", "4c", 0.25, 0.25, 0.25]], "relaxed_in": "r²SCAN", "starting_structure": "a calculated one from the Alexandria database"}, "values": {"sites": {"Zr": {"Vzz_1e21_V_per_m2": 1.44, "asymmetry": 0.06, "isotope": "91Zr", "quadrupole_coupling_size_MHz": 6.12, "highest_NQR_line_MHz": 1.83}, "Ti": {"Vzz_1e21_V_per_m2": 0.61, "asymmetry": 0.48, "isotope": "49Ti", "quadrupole_coupling_size_MHz": 3.67, "highest_NQR_line_MHz": 0.768}, "Mn": {"Vzz_1e21_V_per_m2": -0.53, "asymmetry": 0.23, "Vzz_axis": "towards a neighbouring Mn", "isotope": "55Mn", "quadrupole_coupling_size_MHz": 4.26, "highest_NQR_line_MHz": 1.27}}}, "ground_state": {"method": "r²SCAN", "program": "dft", "energy_above_hull_meV_per_atom": 10, "magnetic_order": "ferrimagnetic"}, "notes_on_the_results": {"notes": ["By Löwdin's projections, Mn's d orbitals hold 5.66 electrons, and dxy + dx²−y² − (dxz + dyz)/2 − dz² is +0.01, with z along the axis of Vzz. These counts move charge from anions to cations, so they compare only between sites with like neighbours, and to about 0.03 electron. A positive imbalance makes Vzz more positive, but uneven p orbitals, which aren't counted, often outweigh it.", "At Zr and Ti, a coarser mesh of k-points may change the gradient by up to a quarter, or by 0.04 × 10²¹ V/m² where it is small."]}, "run_times": {"this_property": ["r²SCAN single point with electric field gradients, 2 runs (6 atoms, spin-polarised): 42 s (12×12×12 k-mesh) and 69 s (15×15×15 k-mesh) on 16 vCPUs (AMD EPYC).", "r²SCAN single point (6 atoms, 9×9×9 k-mesh, spin-polarised): 64 s on 4 vCPUs (AMD EPYC).", "Together these used 34 vCPU-minutes."]}}